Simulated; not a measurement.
{"material": "amorphous Y₀.₉Nb₀.₁O₁.₆ on monolayer WSe₂", "family": "amorphous insulators on monolayer channels", "design": {"channel": "WSe2", "host": "Y", "guest": "Nb", "share": 0.1, "nitrogen": 0}, "what": "one cell of amorphous Y₀.₉Nb₀.₁O₁.₆", "formula": "Nb4Y34O61", "method": "Quenched from the melt with the learned potential PET-MAD, which also gave the vibrations, and relaxed with its cell in r²SCAN (our DFT code). The gap with vibrations is from one snapshot, so its difference from the gap at rest is noisy. A gap is at Γ. It passes over one filled level for every 20 anions, and up to as many empty ones that are spread over fewer than ten atoms. The optical permittivity is from r²SCAN in VASP.", "check_against_measurements": {"summary": "This method failed its check, against 20 barriers for holes by photoemission on MoS₂ and WS₂ of one or more layers. A change of insulator was 1.31 eV off (root mean square), where 0.5 was allowed and predicting no change gives 1.28. The values were 1.0 eV off, and the worst, one each of TiO₂ and ZnO, 2.5 eV. Three changes of channel on silica were 0.95 eV off, against 0.57. Six conduction edges by internal photoemission were from 0.4 eV too low to 1.4 eV too high. These figures are from before hydrogen was tethered to the anions in the melt. The channel's gap, which the barrier for electrons subtracts, is unchecked, as are the density, the permittivity and the bonds.", "properties": {}}, "caveats": ["By our own rule, a cell is partly crystallised if its cations' strongest Bragg peak is over half a perfect crystal's. Glassy ones have 0.15 to 0.4 of it, and some lie between.", "The hybrid's gaps of these glasses can miss those of real films by about 2 eV either way. Silica's is 9.9 eV against a measured 8.9 (Afanas'ev and Stesmans, 2000)."], "quench_ps": 14.7, "partly_crystallised": false, "density_g_cm3": 4.929, "optical_permittivity_zz": 3.867, "gap_ev": {"r2scan": 4.073, "hse06": 5.155, "dielectric_dependent_pbe0": 6.001, "dielectric_dependent_pbe0_with_vibrations": 5.673}, "cations": {"Nb": {"anions_around": 5.75, "median_bond_angstrom": 1.978}, "Y": {"anions_around": 6.235, "median_bond_angstrom": 2.291}}, "largest_force_left_ev_angstrom": 0.049, "structure_from_learned_potential": {"lattice_angstrom": [[11.392, 0.0, 0.0], [0.0, 11.392, 0.0], [0.0, 0.0, 11.392]], "sites_fractional": [["Nb", 0.9638, 0.227, 0.3558], ["O", 0.946, 0.2641, 0.1966], ["O", 0.6263, 0.2753, 0.7233], ["Y", 0.7804, 0.661, 0.0004], ["Y", 0.0678, 0.3336, 0.0538], ["Y", 0.9935, 0.1738, 0.7663], ["Y", 0.7679, 0.656, 0.7004], ["Y", 0.2823, 0.1729, 0.2865], ["O", 0.1602, 0.468, 0.9346], ["O", 0.8393, 0.5571, 0.1545], ["O", 0.4725, 0.1113, 0.2734], ["Y", 0.4483, 0.4739, 0.359], ["O", 0.7575, 0.6049, 0.5029], ["O", 0.4797, 0.8128, 0.5444], ["O", 0.4232, 0.4614, 0.1709], ["Y", 0.804, 0.1967, 0.0782], ["Y", 0.4551, 0.9714, 0.4209], ["O", 0.3266, 0.6802, 0.2341], ["Y", 0.7747, 0.8989, 0.2044], ["Y", 0.27, 0.5386, 0.091], ["O", 0.9201, 0.2649, 0.9356], ["O", 0.3106, 0.0853, 0.4811], ["O", 0.3417, 0.2825, 0.6458], ["O", 0.697, 0.329, 0.1985], ["Y", 0.5163, 0.6994, 0.1481], ["Y", 0.6562, 0.1909, 0.3318], ["O", 0.981, 0.8902, 0.5468], ["O", 0.3312, 0.5558, 0.4905], ["Y", 0.6328, 0.7448, 0.4379], ["Y", 0.7651, 0.3707, 0.8187], ["Nb", 0.0142, 0.887, 0.0189], ["O", 0.9551, 0.635, 0.6404], ["Y", 0.0516, 0.5826, 0.8054], ["O", 0.3729, 0.5352, 0.7358], ["Y", 0.5241, 0.2328, 0.5793], ["Y", 0.93, 0.7237, 0.4694], ["O", 0.6176, 0.0755, 0.4869], ["Y", 0.5594, 0.885, 0.7223], ["O", 0.265, 0.9555, 0.8254], ["O", 0.8477, 0.0443, 0.7206], ["Y", 0.9435, 0.4412, 0.5512], ["O", 0.5744, 0.3427, 0.427], ["O", 0.6204, 0.9973, 0.8907], ["O", 0.8787, 0.9919, 0.0505], ["O", 0.7205, 0.7748, 0.8393], ["Y", 0.0872, 0.8843, 0.7222], ["Y", 0.2724, 0.379, 0.8042], ["O", 0.9555, 0.5609, 0.377], ["O", 0.7979, 0.8356, 0.3826], ["O", 0.8931, 0.3235, 0.6899], ["O", 0.918, 0.7837, 0.118], ["O", 0.5564, 0.8598, 0.2885], ["Y", 0.5418, 0.1632, 0.8574], ["O", 0.1499, 0.9453, 0.0976], ["O", 0.4458, 0.4064, 0.9076], ["Y", 0.3052, 0.7893, 0.9126], ["Y", 0.2341, 0.0843, 0.9759], ["O", 0.287, 0.9411, 0.3024], ["O", 0.1136, 0.475, 0.1717], ["O", 0.0948, 0.1214, 0.343], ["O", 0.2279, 0.8614, 0.5843], ["O", 0.2003, 0.2163, 0.1115], ["O", 0.0986, 0.0695, 0.6381], ["O", 0.8517, 0.1049, 0.3826], ["O", 0.3787, 0.8589, 0.0873], ["O", 0.5952, 0.6009, 0.3043], ["Y", 0.5654, 0.3918, 0.0715], ["O", 0.6909, 0.0703, 0.1743], ["Y", 0.0099, 0.6239, 0.2065], ["Nb", 0.4895, 0.564, 0.8475], ["O", 0.6292, 0.5332, 0.7641], ["Y", 0.8066, 0.9889, 0.5392], ["O", 0.0628, 0.3226, 0.4591], ["Y", 0.1409, 0.9652, 0.4514], ["O", 0.0378, 0.0044, 0.893], ["O", 0.6137, 0.5622, 0.0069], ["O", 0.4215, 0.1209, 0.0035], ["Y", 0.7634, 0.4866, 0.3172], ["O", 0.7118, 0.8328, 0.6108], ["O", 0.4013, 0.6361, 0.9836], ["Y", 0.3299, 0.7007, 0.6195], ["O", 0.186, 0.2084, 0.836], ["O", 0.159, 0.7242, 0.0652], ["O", 0.8394, 0.3362, 0.4156], ["O", 0.6649, 0.8044, 0.085], ["Y", 0.2332, 0.3921, 0.5231], ["O", 0.187, 0.7169, 0.7746], ["O", 0.1028, 0.7873, 0.3101], ["Nb", 0.2367, 0.8154, 0.2068], ["O", 0.8591, 0.5491, 0.8542], ["O", 0.3185, 0.3331, 0.3677], ["Y", 0.2835, 0.0907, 0.6744], ["O", 0.4528, 0.7403, 0.7867], ["O", 0.1246, 0.4503, 0.6785], ["Y", 0.7971, 0.943, 0.8701], ["O", 0.4772, 0.0643, 0.6969], ["O", 0.6712, 0.2676, 0.9611], ["Y", 0.5164, 0.9977, 0.1183], ["O", 0.9727, 0.7907, 0.8854]]}, "structure_after_r2scan": {"lattice_angstrom": [[11.509, 0.101, -0.281], [0.101, 11.174, -0.06], [-0.281, -0.06, 11.458]], "sites_fractional": [["Nb", 0.9657, 0.2248, 0.3537], ["O", 0.9452, 0.2695, 0.1968], ["O", 0.6247, 0.2727, 0.7226], ["Y", 0.7714, 0.66, 0.0038], ["Y", 0.0626, 0.3351, 0.0545], ["Y", 0.9996, 0.1762, 0.7659], ["Y", 0.7629, 0.6477, 0.7053], ["Y", 0.2814, 0.1725, 0.2891], ["O", 0.1556, 0.4657, 0.9357], ["O", 0.8339, 0.5635, 0.1635], ["O", 0.4732, 0.1143, 0.2804], ["Y", 0.4418, 0.4751, 0.3584], ["O", 0.752, 0.5971, 0.5038], ["O", 0.4855, 0.8082, 0.5478], ["O", 0.4154, 0.4512, 0.1699], ["Y", 0.8024, 0.1931, 0.0788], ["Y", 0.4552, 0.9732, 0.4282], ["O", 0.3271, 0.6797, 0.2291], ["Y", 0.7903, 0.9016, 0.1998], ["Y", 0.2641, 0.5398, 0.0904], ["O", 0.9156, 0.2601, 0.9363], ["O", 0.3116, 0.0909, 0.48], ["O", 0.3409, 0.2843, 0.6497], ["O", 0.6948, 0.3281, 0.2007], ["Y", 0.5123, 0.6995, 0.1493], ["Y", 0.6597, 0.1934, 0.3369], ["O", 0.9871, 0.885, 0.5395], ["O", 0.3296, 0.5603, 0.4899], ["Y", 0.6288, 0.744, 0.4347], ["Y", 0.7658, 0.3654, 0.8227], ["Nb", 0.0233, 0.884, 0.0149], ["O", 0.9445, 0.6275, 0.6497], ["Y", 0.0485, 0.5893, 0.8115], ["O", 0.3692, 0.5353, 0.7356], ["Y", 0.5178, 0.2324, 0.5772], ["Y", 0.9123, 0.7183, 0.4837], ["O", 0.6239, 0.0745, 0.4894], ["Y", 0.5684, 0.8828, 0.7239], ["O", 0.2647, 0.9582, 0.824], ["O", 0.8663, 0.0386, 0.7124], ["Y", 0.9432, 0.4359, 0.5569], ["O", 0.5698, 0.3419, 0.429], ["O", 0.6407, 0.0067, 0.871], ["O", 0.884, 0.9941, 0.0467], ["O", 0.7222, 0.7755, 0.8404], ["Y", 0.089, 0.8895, 0.7181], ["Y", 0.2681, 0.3806, 0.8048], ["O", 0.9557, 0.5624, 0.3858], ["O", 0.7906, 0.8324, 0.3778], ["O", 0.89, 0.3241, 0.6928], ["O", 0.9211, 0.7807, 0.1059], ["O", 0.5372, 0.8557, 0.293], ["Y", 0.5406, 0.1655, 0.8548], ["O", 0.1526, 0.9558, 0.0987], ["O", 0.4483, 0.3977, 0.9022], ["Y", 0.3074, 0.7894, 0.9083], ["Y", 0.2417, 0.0862, 0.9764], ["O", 0.29, 0.9453, 0.3033], ["O", 0.1094, 0.483, 0.1699], ["O", 0.0957, 0.119, 0.3368], ["O", 0.2358, 0.8714, 0.5865], ["O", 0.2019, 0.2208, 0.1107], ["O", 0.0978, 0.0749, 0.6319], ["O", 0.8581, 0.0975, 0.3759], ["O", 0.3757, 0.862, 0.085], ["O", 0.5905, 0.5966, 0.3025], ["Y", 0.5577, 0.3857, 0.0736], ["O", 0.6918, 0.0696, 0.177], ["Y", 0.0049, 0.6278, 0.2181], ["Nb", 0.4879, 0.56, 0.8499], ["O", 0.6259, 0.531, 0.771], ["Y", 0.8089, 0.9892, 0.5351], ["O", 0.0625, 0.3207, 0.4599], ["Y", 0.1393, 0.9604, 0.4463], ["O", 0.0419, 0.0062, 0.8941], ["O", 0.6065, 0.5609, 0.0103], ["O", 0.4302, 0.1191, 0.0025], ["Y", 0.7608, 0.4863, 0.3176], ["O", 0.7233, 0.8291, 0.6096], ["O", 0.394, 0.6286, 0.9822], ["Y", 0.3338, 0.7044, 0.6205], ["O", 0.1893, 0.2081, 0.8346], ["O", 0.1575, 0.7359, 0.0537], ["O", 0.8379, 0.3302, 0.4152], ["O", 0.6602, 0.8084, 0.0956], ["Y", 0.2324, 0.3981, 0.5251], ["O", 0.1874, 0.7168, 0.7688], ["O", 0.109, 0.7951, 0.2976], ["Nb", 0.2396, 0.8219, 0.2018], ["O", 0.858, 0.5478, 0.8632], ["O", 0.3153, 0.3351, 0.3744], ["Y", 0.2832, 0.089, 0.6714], ["O", 0.4576, 0.7415, 0.7922], ["O", 0.1216, 0.4496, 0.6786], ["Y", 0.8134, 0.9444, 0.8603], ["O", 0.4765, 0.0603, 0.6909], ["O", 0.6705, 0.2705, 0.9623], ["Y", 0.5166, 0.9964, 0.133], ["O", 0.9806, 0.7914, 0.8751]]}, "run_times": ["r²SCAN and HSE06 on the channel in our DFT code, 2 runs (3 to 12 atoms): 24 to 45 s each on 16 vCPUs (AMD EPYC, Intel Xeon).", "melt, quench and vibrations of the glass with PET-MAD, 6 runs (99 atoms): 1,892 to 1,961 s each on 4 vCPUs (AMD EPYC).", "r²SCAN relaxation of the glass in our DFT code, 6 runs (99 atoms): 139 to 394 s each on 16 vCPUs (AMD EPYC).", "levels of the glass in our DFT code, once with HSE06 and twice with dielectric-dependent PBE0, 6 runs (99 atoms): 186 to 513 s each on 16 vCPUs (AMD EPYC).", "melt and quench of the film with PET-MAD, 16 runs (126 atoms): 1,921 to 4,593 s each on 4 vCPUs (AMD EPYC).", "relaxation of the sheet on the film with PET-MAD and D3, 16 runs (162 atoms): 393 to 769 s each on 4 vCPUs (AMD EPYC, Intel Xeon).", "r²SCAN+rVV10 relaxation of the stack in our DFT code, 15 runs (162 atoms): 89 to 144 s each on 16 vCPUs (AMD EPYC, Intel Xeon).", "r²SCAN+rVV10 relaxation of the stack in our DFT code, with no result as it stopped with an error, 2 runs: 157 to 203 s each on 16 vCPUs (AMD EPYC)."]}